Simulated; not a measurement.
{"formula": "Ca3AgIn3Si2", "space_group": "P-62m", "property": "electric field gradients and quadrupole couplings", "method": {"name": "r²SCAN", "program": "dft", "known_error": "In our tests on 74 crystals, 83 quadrupole couplings of various elements lay typically 10% from the measured ones, and within 25% four times in five, though small ones can be far off."}, "notes": ["The gradients are for atoms at rest. Vzz is the tensor's principal value of largest size. A coupling is the size of eQVzz/h, for the isotope's tabulated quadrupole moment Q (Stone, IAEA, INDC(NDS)-0833, 2021).", "Spin–orbit coupling is left out, which can move the gradients at and beside In. In our tests it moved some heavy elements' by next to nothing, and Bi's in Bi₂Se₃ by over half."], "caution": "Some of these results are doubtful; see the notes after them.", "values": {"sites": {"Ca": {"Vzz_1e21_V_per_m2": -0.71, "asymmetry": 0.5, "isotope": "43Ca", "quadrupole_coupling_size_MHz": 0.7, "highest_NQR_line_MHz": 0.146}, "Ag": {"Vzz_1e21_V_per_m2": -0.63, "asymmetry": 0.0}, "In": {"Vzz_1e21_V_per_m2": -7.43, "asymmetry": 0.01, "Vzz_axis": "along c", "isotope": "115In", "quadrupole_coupling_size_MHz": 139, "highest_NQR_line_MHz": 23.1}, "Si": {"Vzz_1e21_V_per_m2": -4.78, "asymmetry": 0.0}}}, "structure": {"cell": {"a": 7.323, "c": 4.51}, "sites": [["Ca", "3f", 0.4217, 0, 0], ["Ag", "1a", 0, 0, 0], ["In", "3g", 0.7475, 0, 0.5], ["Si", "2d", "1/3", "2/3", 0.5]], "relaxed_in": "r²SCAN", "starting_structure": "a guess, made by putting other elements into a known structure and scaling its cell"}, "ground_state": {"method": "r²SCAN", "program": "dft", "energy_above_hull_meV_per_atom": 50, "magnetic_order": "none"}, "notes_on_the_results": {"notes": ["By Löwdin's projections, In's p orbital along the axis of Vzz holds 0.95 electrons, and the two across it 0.69 each on average. These counts move charge from anions to cations, so they compare only between sites with like neighbours, and to about 0.03 electron. In our tests such counts followed large changes of a gradient, but not always those of about 10%.", "At Ca, Ag and Si, a coarser mesh of k-points may change the gradient by up to a quarter, or by 0.04 × 10²¹ V/m² where it is small."]}, "run_times": {"this_property": ["r²SCAN single point with electric field gradients (9 atoms, 2,178 k-points): 25 s on 16 vCPUs (Intel Xeon).", "r²SCAN single point with electric field gradients (9 atoms, 1,134 k-points): 50 s on 4 vCPUs (AMD EPYC).", "r²SCAN single point (9 atoms, 539 k-points): 41 s on 4 vCPUs (AMD EPYC).", "Together these used 13 vCPU-minutes."]}}